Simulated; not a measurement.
{"formula": "La4O4S3", "space_group": "Amm2", "property": "elastic stiffness", "method": {"name": "r²SCAN, from the stresses under strains of about 1% with the atoms relaxed, at 0 K", "program": "dft", "known_error": "In our tests of r²SCAN on semiconductors and insulators without moments, the bulk modulus was typically 6% from the measured one (167 crystals), and the shear modulus 4%, mostly too high (57)."}, "notes": ["The constants are the independent ones, in Voigt's notation, with x along a and y in the plane of a and b.", "The first three moduli are a polycrystal's, as Hill's means of Reuss's and Voigt's bounds, and they give the sound speeds and the Debye temperature. The hydrostatic bulk modulus is a single crystal's, in the limit of zero pressure. The minimum conductivity is Cahill's estimate of what vibrations alone would carry in the same solid fully disordered, at high temperature, and isn't the crystal's.", "An elastically stable crystal can still have unstable vibrations.", "The remaining notes are on the crystal's structure and ground state.", "The gap in r²SCAN is typically 20 to 30% too narrow, by our tests."], "structure": {"cell": {"a": 8.478, "b": 4.038, "c": 12.91}, "sites": [["La", "2a", 0, 0, 0], ["La", "2b", 0.5, 0, 0.0188], ["La", "4c", 0.2349, 0, 0.6938], ["O", "2a", 0, 0, 0.5921], ["O", "2b", 0.5, 0, 0.6209], ["O", "4c", 0.2435, 0, 0.0922], ["S", "2a", 0, 0, 0.3158], ["S", "4c", 0.3732, 0, 0.3573]], "relaxed_in": "r²SCAN", "starting_structure": "a calculated one, made by putting other elements into a structure from the Materials Project or the Crystallography Open Database and relaxing it with the learned potential PET-OMat"}, "values": {"bulk_modulus_GPa": 85.4, "shear_modulus_GPa": 37.9, "young_modulus_GPa": 99.0, "poisson_ratio": 0.31, "elastically_stable": true, "elastic_constants_GPa": {"C11": 142, "C12": 51.2, "C13": 53.0, "C22": 180, "C23": 61.1, "C33": 124, "C44": 45.6, "C55": 17.4, "C66": 49.2}, "density_g_per_cm3": 5.38, "hydrostatic_bulk_modulus_GPa": 84.4, "bulk_modulus_bounds_GPa": [84.4, 86.3], "shear_modulus_bounds_GPa": [34.6, 41.1], "universal_anisotropy_index": 0.97, "bulk_over_shear_modulus": 2.25, "young_moduli_along_x_y_z_GPa": [115, 144, 93.8], "linear_compressibilities_along_x_y_z_per_TPa": [4.25, 2.69, 4.9], "longitudinal_sound_speed_km_per_s": 5.03, "transverse_sound_speed_km_per_s": 2.65, "mean_sound_speed_km_per_s": 2.97, "debye_temperature_K": 325, "minimum_lattice_thermal_conductivity_W_per_m_K": 0.78}, "ground_state": {"method": "r²SCAN", "program": "dft", "energy_above_hull_meV_per_atom": 1, "magnetic_order": "none"}, "run_times": {"this_property": ["r²SCAN relaxation in a fixed cell for the elastic constants, 7 runs (11 atoms, 96 k-points): from 13 s (3 steps) to 22 s (5 steps) on 16 vCPUs (AMD EPYC), summing to 2.2 min."]}}